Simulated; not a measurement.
{"subject": "Diffusion of one O adatom on V(110)", "series": ["Adatoms on V(110), in which the adatom changes", "O adatoms on metals' bcc (110) faces, in which the substrate's metal changes"], "substrate": "The cell has V₆₄ and one adatom, in 10.25 × 10.25 Å at 109°, and is 21.7 Å high. It was cut from the bcc crystal (a = 2.959 Å in PBEsol), with close-packed rows along x, and its lowest 32 atoms are held. The clean slab was relaxed in each semilocal method, also from one random shake, which found nothing lower by over 0.02 eV. No other reconstruction was tried, whatever the real face does.", "method": {"PBEsol": "Plane-wave PAW in the DFT code, with a cutoff of 510 eV (the middle of a smooth one), 3 × 3 k-points centred on Γ, Gaussian smearing of 0.15 eV extrapolated to zero, and a dipole correction. Sites and saddles were run without spin, unless a test of each found a lower magnetic state. Each site and saddle is converged to 0.03 eV/Å on DFT's own forces, and each saddle's DFT curvature along its path is negative or nearly zero, unless a doubt says otherwise. Forces had an SCF tolerance of 1e-6 eV an atom, which is looser than the default. Each energy had the default, and the program's search for lower electronic states. In a magnetic slab that search keeps the order of the slab's moments.", "r²SCAN+rVV10": "Converged in the same way at its own lattice constant (+0.6%), with a cutoff of 570 eV. Its points began at PBEsol's, and it had no search of its own for other sites or paths.", "RPBE": "Converged in the same way at its own lattice constant (+2.1%), with a cutoff of 510 eV. Its points began at PBEsol's, and it had no search of its own for other sites or paths.", "search": "The learned potential PET-MAD-S v1.6.0, corrected to this case's 11 PBEsol points, proposed the structures. From 6 unlike places it found 1 site and traced 3 paths between sites. Exchange with the surface's atoms isn't covered. Every energy here is DFT's, but which sites a saddle joins, and the stability of each point in other directions, rest on that corrected potential.", "left_out": "The energies have no zero-point or thermal part, and no spin–orbit coupling. The cell is neutral, and the surface has no defects but those named."}, "known_errors": ["Against 87 measured barriers on flat faces, mostly of metals, r²SCAN+rVV10's median error is 26% (0.08 eV), more often too high than too low, which misses our mark of 20%. Between cases that share an adatom or a substrate and differ by over 0.1 eV, it has the right order in 169 of 186 pairs, with a mean error of 47% of the mean difference. The measurements have errors too, and those of different laboratories sometimes differ severalfold. On the 67 that all three have, the median errors are 25% in r²SCAN+rVV10, 26% in PBEsol and 19% in RPBE.", "Against 26 measured adsorption energies of metal atoms, nearly all on metals, r²SCAN+rVV10's median error is 26% (0.53 eV; always guessing the measured median gives 15%), and it binds too strongly in 21. That misses our mark of 10%.", "A harder search from other starts, begun on another potential, was made for 24 random cases of this sort. It changed none of 31 barriers by over 0.03 eV, and 2 more had a value in only one of the searches. Rearranged structures are only met by chance, and it met one over 0.1 eV below the usual search's lowest in 1 of those cases. In one its lowest site was 1.6 eV (20%) higher.", "In 15 random cases on flat metals, two more layers with a finer k-mesh and more vacuum changed barriers by a mean of 0.01 eV (2% of their mean size) and at most 0.03 eV, and adsorption energies by a mean of 0.04 eV (1% or less of their mean size) and at most 0.14 eV. In 1 case the larger cell gave no barrier. In one more the two cells' lowest sites were unlike structures, 2.8 eV apart.", "In 11 random cases on flat metals, a wider cell changed barriers by a mean of 0.01 eV (3% of their mean size) and at most 0.07 eV, and adsorption energies by a mean of 0.04 eV (1% of their mean size) and at most 0.11 eV. In one more the two cells' lowest sites were unlike structures, 1.1 eV apart."], "meanings": "An adsorption energy is from the clean slab and the free atom, and is negative where the atom binds. A barrier for hopping is the highest saddle on the lowest route that was found from the adatom's lowest site to a copy of it, less that site's energy. A structure counts as rearranged, and not as a site, if an atom of the slab has left its place, or if the adatom lies over 2 Å below where it would touch the slab from above (by covalent radii).", "doubts": ["Some of these results are doubtful; see the notes after them."], "energies_eV": {"barrier for hopping, in the easiest direction": {"PBEsol": 0.562, "r²SCAN+rVV10": 0.571, "RPBE": 0.491}, "adsorption energy": {"PBEsol": -8.622, "r²SCAN+rVV10": -8.069, "RPBE": -7.71}}, "agreement_between_methods": ["The barrier for hopping spans 0.080 eV among these 3 methods, or 15% of their mean size.", "The adsorption energy spans 0.912 eV among these 3 methods, or 11% of their mean size.", "They agree on the sign of each energy that more than one of them gives."], "rates_per_second": {"about": "At 25, 100, 250 and 400 °C, for crossing one copy of that saddle from the site that its barrier counts from, by transition-state theory with no tunnelling or recrossing. Every method takes PBEsol's prefactors, which treat the adatom alone, on a held slab, as a quantum harmonic oscillator. The prefactors haven't been checked against measurements, and an error of 0.1 eV in a barrier changes a rate 49-fold at 25 °C and 5.6-fold at 400 °C.", "hopping, in the easiest direction": {"prefactor": "7.7e12, 7.7e12, 7.7e12, 7.7e12 (from vibrations of 10.0, 12.6 and 15.1 THz at the site, and 15.1 and 16.3 THz across the saddle)", "PBEsol": "2.4e3, 2.0e5, 3.0e7, 4.8e8", "r²SCAN+rVV10": "1.7e3, 1.5e5, 2.4e7, 4.1e8", "RPBE": "3.8e4, 1.8e6, 1.4e8, 1.6e9", "fastest_over_slowest": "23, 12, 5.9, 4"}}, "routes_in_PBEsol": {"barrier for hopping, in the easiest direction": "Routes of this height span the whole plane. On the corrected potential one of them has 2 moves, of 1.3 and 1.7 Å, and advances by (-0.9, 2.4) Å."}, "sites_and_saddles_in_PBEsol": {"lowest site": {"place": "a threefold site", "nearest_neighbours_A": "2 V at 1.87, 1 V at 1.93", "height_over_the_clean_slab's_outermost_atom_A": 1.12, "most_displaced_atom_of_the_slab": "V, by 0.27 Å", "adatom's_Bader_charge_e": -1.15, "adatom's_Hirshfeld_moment_muB": 0.0, "change_in_the_work_function_eV": -0.07, "atoms_around_the_adatom_A": "O 0.00 0.00 0.00; V -1.34 -0.79 -1.03; V 0.30 1.53 -1.03; V 1.36 -0.96 -0.98; V -2.36 1.67 -1.14; V -0.53 0.38 -3.07; V 2.90 1.58 -1.15; V -0.52 -3.27 -1.15; V 2.04 0.36 -3.05; V 0.34 -2.04 -3.05; V 2.10 -3.34 -1.08; V 3.85 -0.87 -1.08"}, "saddle of the hop": {"energy_over_the_lowest_site_eV": 0.562, "place": "a short bridge", "nearest_neighbours_A": "2 V at 1.81", "height_over_the_clean_slab's_outermost_atom_A": 1.21, "most_displaced_atom_of_the_slab": "V, by 0.20 Å", "adatom's_Bader_charge_e": -1.1, "adatom's_Hirshfeld_moment_muB": 0.0, "change_in_the_work_function_eV": -0.01, "adatom's_rough_share_of_the_motion_along_the_path": 0.85, "atoms_around_the_adatom_A": "O 0.00 0.00 0.00; V 1.42 -0.11 -1.12; V -1.42 0.11 -1.12; V 0.36 2.40 -1.18; V -0.36 -2.40 -1.18; V 0.44 -1.22 -3.14; V -0.44 1.22 -3.14; V 2.23 -2.49 -1.21; V -2.23 2.49 -1.21; V -2.16 -1.20 -3.17; V 2.16 1.20 -3.17; V -3.02 -2.37 -1.22; V 3.02 2.37 -1.22; V -3.97 0.03 -1.17; V 3.98 -0.03 -1.17"}}, "clean_surface": {"work_function_eV": {"PBEsol": 4.88, "r²SCAN+rVV10": 4.93, "RPBE": 4.61}, "top_layer's_d_band_centre_from_the_Fermi_level_eV": {"PBEsol": {"V": 0.76}}, "largest_Hirshfeld_moment_of_an_atom_muB": {"PBEsol": 0.0, "r²SCAN+rVV10": 1.69, "RPBE": 0.61}}, "free_atom": {"moment_muB": {"PBEsol": 2.0, "r²SCAN+rVV10": 2.0, "RPBE": 2.0}}, "notes_on_the_results": {"doubts": ["The clean slab is magnetic in r²SCAN+rVV10 (up to 1.69 μB on an atom) and RPBE (up to 0.61 μB on an atom), but not in PBEsol. That magnetism may be an error of the functional, which its values then carry."]}, "run_times": ["r²SCAN+rVV10 relaxation of a bulk metal in the DFT code (1 atoms): 10 s on 8 vCPUs (AMD EPYC).", "r²SCAN+rVV10 relaxation of a clean slab (64 atoms): 3,314 s on 16 vCPUs (AMD EPYC).", "PBEsol relaxation of a bulk metal in the DFT code (1 atoms): 11 s on 8 vCPUs (AMD EPYC).", "PBEsol relaxation of a clean slab, 2 runs (64 atoms): 143 to 254 s each on 16 vCPUs (AMD EPYC).", "search for sites and paths on the learned potential PET-MAD-S v1.6.0 (65 atoms): 91 s on 8 vCPUs (AMD EPYC).", "PBEsol single points that steer the search in the DFT code, 2 runs (65 atoms): 12 to 14 s each on one H100.", "search for sites and paths on the learned potential PET-MAD-S v1.6.0, corrected to the DFT points so far, 3 runs (65 atoms): 130 to 176 s each on 8 vCPUs (AMD EPYC, Intel Xeon).", "PBEsol points that settle a minimum, and its search for lower states, in the DFT code (65 atoms): 39 s on one H100.", "PBEsol points that settle a saddle, and its search for lower states, in the DFT code (65 atoms): 48 s on one H100.", "PBEsol single point of a clean slab, with the search for lower states, in the DFT code (64 atoms): 29 s on one H100.", "PBEsol states of a free atom in the DFT code (1 atoms): 16 s on 8 vCPUs (AMD EPYC).", "PBEsol single points for the adatom's vibrations in the DFT code, 2 runs (65 atoms): 22 to 27 s each on one H100.", "r²SCAN+rVV10 single point of a clean slab, with the search for lower states, in the DFT code (64 atoms): 36 s on one H100.", "r²SCAN+rVV10 states of a free atom in the DFT code (1 atoms): 51 s on 8 vCPUs (AMD EPYC).", "r²SCAN+rVV10 points that settle a minimum, and its search for lower states, in the DFT code (65 atoms): 72 s on one H100.", "r²SCAN+rVV10 points that settle a saddle, and its search for lower states, in the DFT code (65 atoms): 143 s on one H100.", "RPBE relaxation of a bulk metal in the DFT code (1 atoms): 10 s on 8 vCPUs (AMD EPYC).", "RPBE relaxation of a clean slab, 2 runs (64 atoms): 353 to 383 s each on 16 vCPUs (AMD EPYC).", "RPBE single point of a clean slab, with the search for lower states, in the DFT code (64 atoms): 26 s on one H100.", "RPBE states of a free atom in the DFT code (1 atoms): 16 s on 8 vCPUs (AMD EPYC).", "RPBE points that settle a minimum, and its search for lower states, in the DFT code (65 atoms): 47 s on one H100.", "RPBE points that settle a saddle, and its search for lower states, in the DFT code (65 atoms): 52 s on one H100."]}